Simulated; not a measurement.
{"formula": "Ru3CuGa4", "space_group": "Pmmm", "property": "optical response and colour of a metal", "method": {"name": "r²SCAN", "program": "dft", "known_error": "In our tests on 21 metals, its reflectance near 633 nm missed the measured one by 4 percentage points in the median, but by 19 to 28 in copper, TiN and AuAl₂, and in an earlier test by 38 in VN."}, "notes": ["The spectrum is that of independent particles, without local fields or spin–orbit coupling. The free electrons' damping isn't calculated, but taken as 0.1 eV. The transitions between bands are smeared by 0.1 eV, and their lifetimes, which would smooth peaks and dips, are left out.", "A reflectance is a flat surface's at normal incidence, and the colour is that of its mirror reflection in daylight. They and ε are means over polarisations. The film is free-standing and has that mean ε, and the sunlight is AM1.5G. The sphere is far smaller than the wavelength, and a value for a range is a mean over photon energy.", "The lowest plasmon is taken as the first energy at which ε₁ rises through zero with an ε₂ under 2, or under 5 if that zero is sharp. The strongest peak of energy loss can lie far higher. Over 8 eV ε₁ often grazes zero, so the plasmon can be many eV wide, and another zero could have counted. Its energy hasn't been tested against measurement."], "values": {"unscreened_plasma_energy_of_free_electrons_eV": 4.3, "least_unscreened_plasma_energy_over_polarisations_eV": 3.52, "polarisation_of_plasmon_and_onset": "along b", "lowest_plasmon_eV": 19.44, "interband_onset_eV": null, "reflectance_percent": {"450 nm": 44, "550 nm": 51, "633 nm": 49, "650 nm": 48}, "permittivity_at_633_nm": {"ε1": 5.3, "ε2": 18}, "interband_ε2": {"0.5 eV": 21, "0.75 eV": 25, "1 eV": 23, "1.25 eV": 25, "1.5 eV": 25, "2 eV": 18, "3 eV": 13, "5 eV": 7.6}, "colour_CIELAB": {"L*": 76, "a*": -3, "b*": 6, "C*": 6}, "sunlight_absorbed_by_an_opaque_piece_percent": 47, "daylight_through_a_10_nm_film_percent": 25, "width_of_hyperbolic_range_eV": 0.0, "absorption_of_a_small_sphere_in_water_um2_per_um3": {"400 to 700 nm": 15, "700 to 1350 nm": 5.7}, "mean_interband_ε2_from_800_to_2500_nm": 24}, "structure": {"cell": {"a": 3.1, "b": 4.098, "c": 8.491}, "sites": [["Ru", "1a", 0, 0, 0], ["Ru", "2r", 0, 0.5, 0.271], ["Cu", "1c", 0, 0, 0.5], ["Ga", "1f", 0.5, 0.5, 0], ["Ga", "1h", 0.5, 0.5, 0.5], ["Ga", "2s", 0.5, 0, 0.2402]], "relaxed_in": "r²SCAN", "starting_structure": "a calculated one from the Alexandria database"}, "ground_state": {"method": "r²SCAN", "program": "dft", "energy_above_hull_meV_per_atom": 10, "magnetic_order": "none"}, "notes_on_the_results": {"notes": ["The free electrons' plasma energy is 4.30 eV (3.5 along a, 4.9 along b and 4.4 along c). The plasmon is given for light polarised along b, where the crystal conducts best. That polarisation's ε₁ first rises through zero at 1.40 eV, but with an ε₂ of 23 that is too damped to count as a plasmon. The lowest zero that is sharp, or has little loss, is the plasmon at 19.44 eV.", "Up to 8 eV, the mean ε₂ of the transitions between bands has local peaks of 25 at 0.8 eV and 12 at 6.5 eV. For light polarised along b, the ε₂ of the transitions between bands is already over 1 at 0.3 eV, the lowest energy that is looked at, so no onset is given. A clear window, in which it stays under 1 just above the plasmon, is looked for only where the plasmon lies under 5 eV.", "At 633 nm, depending on the polarisation, it reflects 46% along a, 49% along b and 51% along c, a contrast of 5 points.", "The absorption of a small sphere of it in water has no strong, clear peak between 0.5 and 5 eV, but rises to 40 μm² per μm³ by 5 eV. The sphere's plasmon needs ε₁ near −3.5 and a small ε₂.", "From 0.61 eV to 1.39 eV, ε₁ is negative for one polarisation and positive for another, and that is the widest of several such stretches. But to count as hyperbolic it has to be larger in size than ε₂ in both, and no such range is 0.05 eV wide. Within that stretch it comes nearest at 0.70 eV, where ε is 9.6 + 19i along a, −12 + 37i along b and −19 + 36i along c."]}, "run_times": {"this_property": ["r²SCAN single point with independent-particle optics (8 atoms, 560 k-points, 280-point k-mesh for the optics, 111 bands, k·p interpolation between the k-points): 80 s on 4 vCPUs (AMD EPYC)."]}}